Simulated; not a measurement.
{"formula": "GeF4", "space_group": "I4/mmm", "property": "band gap", "method": {"name": "HSE06, without phonons or spin–orbit coupling, but for the values that name the coupling", "program": "dft"}, "notes": ["Coordinates of k are in the reciprocal axes of the conventional cell."], "structure": {"cell": {"a": 3.763, "c": 7.856}, "sites": [["Ge", "2a", 0, 0, 0], ["F", "4c", 0, 0.5, 0], ["F", "4e", 0, 0, 0.2158]], "relaxed_in": "r²SCAN+rVV10", "starting_structure": "a calculated one from the Alexandria database"}, "values": {"band_gap_eV": 6.44, "gap_type": "indirect", "valence_top_at": "zone-boundary point k = (0.5, 0.5, 0)", "conduction_bottom_at": "Γ", "least_direct_gap_eV": 6.68, "least_direct_gap_at": "Γ", "band_gap_with_spin_orbit_eV": 6.44}, "ground_state": {"method": "r²SCAN+rVV10", "program": "dft", "energy_above_hull_meV_per_atom": 18, "band_gap_eV": 4.87, "magnetic_order": "none"}, "notes_on_the_results": {"notes": ["Spin–orbit coupling doesn't change the gap in r²SCAN on this structure, and so is taken not to change HSE06's.", "The remaining notes are on the crystal's structure and ground state.", "The crystal lies 18 meV per atom above another structure of this formula, one from our own calculations in space group Cmce."], "on_the_method": {"known_error": "In our tests on 19 halides to which it gave over 6 eV, HSE06 was 2 eV narrower than the measured gap on average."}}, "run_times": {"this_property": ["HSE06 single point with band energies (5 atoms, 5×5×5 k-mesh, bands at 4 k-points): 8 s on 16 vCPUs (Intel Xeon).", "r²SCAN single point, 2 runs (5 atoms): 7 s (147 k-points) and 10 s (800 k-points) on 4 vCPUs (Intel Xeon).", "r²SCAN single point with band energies, 3 runs (5 atoms, 147 k-points): from 3 s (bands at 17 k-points) to 11 s (bands at 112 k-points) on 4 vCPUs (Intel Xeon), summing to 18 s.", "r²SCAN+SOC single point with band energies (5 atoms, 147 k-points, with a search for the band edges over many further k-points): 9 s on 4 vCPUs (Intel Xeon).", "Together these used 5.1 vCPU-minutes.", "Of these, the runs added for a study of the band edges with spin–orbit coupling (methods run: r²SCAN, r²SCAN+SOC) used 2.9 vCPU-minutes.", "A calculation may also rest on runs that weren't added for it."]}}